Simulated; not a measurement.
{"material": "amorphous Ga₀.₆Ba₀.₄O₁.₃ on 4H-SiC", "family": "amorphous insulators on GaN and silicon carbide", "design": {"channel": "4H-SiC", "host": "Ga", "guest": "Ba", "share": 0.4, "nitrogen": 0}, "what": "one periodic stack of amorphous Ga₀.₆Ba₀.₄O₁.₃ and 4H-SiC(0001), with two interfaces", "formula": "Ba17Ga26C120H24O68Si120", "method": "Quenched from the melt with the learned potential PET-MAD, and partly relaxed in r²SCAN with the channel's inner planes held. The barriers use this stack's line-up, HSE06 edges for the channel, and dielectric-dependent PBE0 edges for the vibrating glass. The channel is two mirrored halves, whose backs are capped with hydrogen and face each other across a gap.", "check_against_measurements": {"summary": "Barriers for holes were compared with 18 photoemission values from three groups, mostly of simple oxides on GaN. A change of insulator within one group's values was 0.63 eV off, against 1.03 eV for predicting no change, but among the metal oxides alone it was hardly better than predicting no change. Barriers for electrons failed the same check (1.6 eV off, no better than no change), and oxynitrides, the interface's own dipole and the other properties are unchecked.", "properties": {"barrier for holes": {"bar": "missed, with an error in a change of 0.63 eV, where 0.5 was allowed and predicting no change gives 1.03", "least_change_taken_as_resolved": "0.65 eV"}}, "failed": {"barrier for electrons": "an error in a change of 1.63 eV, against a bar of 0.50 and 1.60 for predicting no change"}}, "known_limit": "Against 12 measured cases on GaN and SiC, ten of this method's conduction edges were within about 0.8 eV, as often high as low. MgO's was about 3 eV too low, and that of an oxide of Al and Ti 1.5 eV too high. So a change in the barrier for electrons between insulators was no better than predicting none.", "caveats": ["By our own rule, a cell is partly crystallised if its cations' strongest Bragg peak is over half a perfect crystal's. Glassy ones have 0.15 to 0.4 of it, and some lie between.", "The hybrid's gaps of these glasses can miss those of real films by about 2 eV either way. Silica's is 9.9 eV against a measured 8.9 (Afanas'ev and Stesmans, 2000), and MgO's barriers on GaN are 2.3 eV for holes and 0.1 for electrons, against a measured 1.2 and 2.8 (Supardan and colleagues, 2019)."], "quench_ps": 13.8, "partly_crystallised": false, "strongest_bragg_peak_of_the_cations": 0.218, "barriers_ev": {"electrons": -0.455, "holes": 2.498}, "r2scan_gap_at_one_k_point_ev": 1.925, "largest_force_left_ev_angstrom": 0.079, "structure_from_learned_potential": {"lattice_angstrom": [[9.228, 5.328, 0.0], [-9.228, 5.328, 0.0], [0.0, 0.0, 48.146]], "sites_fractional": [["Si", 0.9998, 0.5047, 0.5698], ["Si", 0.169, 0.8361, 0.5684], ["Si", 0.9969, 0.0048, 0.5695], ["Si", 0.1664, 0.3366, 0.57], ["Si", 0.3341, 0.6694, 0.5696], ["Si", 0.3323, 0.1682, 0.5703], ["Si", 0.499, 0.5006, 0.5688], ["Si", 0.6644, 0.8335, 0.568], ["Si", 0.5028, 0.0049, 0.5681], ["Si", 0.6675, 0.3385, 0.5696], ["Si", 0.8329, 0.6719, 0.5681], ["Si", 0.8319, 0.1713, 0.5689], ["C", 0.1671, 0.6682, 0.5562], ["C", 0.3342, 0.0037, 0.5561], ["C", 0.1659, 0.1691, 0.5568], ["C", 0.3328, 0.5027, 0.5564], ["C", 0.4988, 0.8352, 0.5557], ["C", 0.4991, 0.3336, 0.5564], ["C", 0.6648, 0.6673, 0.5556], ["C", 0.8315, 0.0031, 0.5557], ["C", 0.6672, 0.1722, 0.556], ["C", 0.8337, 0.5039, 0.556], ["C", 0.0017, 0.8389, 0.5566], ["C", 0.0004, 0.3375, 0.557], ["Si", 0.1667, 0.6666, 0.517], ["Si", 0.3334, 0.001, 0.5169], ["Si", 0.1665, 0.1671, 0.5173], ["Si", 0.333, 0.5005, 0.5171], ["Si", 0.4995, 0.8333, 0.5167], ["Si", 0.4997, 0.333, 0.5171], ["Si", 0.666, 0.6664, 0.5166], ["Si", 0.8332, 0.0007, 0.5167], ["Si", 0.6667, 0.1678, 0.5168], ["Si", 0.8333, 0.5004, 0.5169], ["Si", 0.0005, 0.8345, 0.517], ["Si", 0.0003, 0.3341, 0.5173], ["C", 0.1667, 0.5, 0.5039], ["C", 0.3333, 0.8333, 0.5039], ["C", 0.1667, 1.0, 0.5039], ["C", 0.3333, 0.3333, 0.5039], ["C", 0.5, 0.6667, 0.5039], ["C", 0.5, 0.1667, 0.5039], ["C", 0.6667, 0.5, 0.5039], ["C", 0.8333, 0.8333, 0.5039], ["C", 0.6667, 1.0, 0.5039], ["C", 0.8333, 0.3333, 0.5039], ["C", 0.0, 0.6667, 0.5039], ["C", 0.0, 0.1667, 0.5039], ["Si", 0.1667, 0.5, 0.4646], ["Si", 0.3333, 0.8333, 0.4646], ["Si", 0.1667, 1.0, 0.4646], ["Si", 0.3333, 0.3333, 0.4646], ["Si", 0.5, 0.6667, 0.4646], ["Si", 0.5, 0.1667, 0.4646], ["Si", 0.6667, 0.5, 0.4646], ["Si", 0.8333, 0.8333, 0.4646], ["Si", 0.6667, 1.0, 0.4646], ["Si", 0.8333, 0.3333, 0.4646], ["Si", 0.0, 0.6667, 0.4646], ["Si", 0.0, 0.1667, 0.4646], ["C", 0.1667, 0.6667, 0.4515], ["C", 0.3333, 0.0, 0.4515], ["C", 0.1667, 0.1667, 0.4515], ["C", 0.3333, 0.5, 0.4515], ["C", 0.5, 0.8333, 0.4515], ["C", 0.5, 0.3333, 0.4515], ["C", 0.6667, 0.6667, 0.4515], ["C", 0.8333, 0.0, 0.4515], ["C", 0.6667, 0.1667, 0.4515], ["C", 0.8333, 0.5, 0.4515], ["C", 0.0, 0.8333, 0.4515], ["C", 0.0, 0.3333, 0.4515], ["Si", 0.1667, 0.6667, 0.4123], ["Si", 0.3333, 0.0, 0.4123], ["Si", 0.1667, 0.1667, 0.4123], ["Si", 0.3333, 0.5, 0.4123], ["Si", 0.5, 0.8333, 0.4123], ["Si", 0.5, 0.3333, 0.4123], ["Si", 0.6667, 0.6667, 0.4123], ["Si", 0.8333, 0.0, 0.4123], ["Si", 0.6667, 0.1667, 0.4123], ["Si", 0.8333, 0.5, 0.4123], ["Si", 0.0, 0.8333, 0.4123], ["Si", 0.0, 0.3333, 0.4123], ["C", 1.0, 0.5, 0.3993], ["C", 0.1667, 0.8333, 0.3993], ["C", 0.0, 0.0, 0.3993], ["C", 0.1667, 0.3333, 0.3993], ["C", 0.3333, 0.6667, 0.3993], ["C", 0.3333, 0.1667, 0.3993], ["C", 0.5, 0.5, 0.3993], ["C", 0.6667, 0.8333, 0.3993], ["C", 0.5, 1.0, 0.3993], ["C", 0.6667, 0.3333, 0.3993], ["C", 0.8333, 0.6667, 0.3993], ["C", 0.8333, 0.1667, 0.3993], ["Si", 1.0, 0.5, 0.36], ["Si", 0.1667, 0.8333, 0.36], ["Si", 0.0, 0.0, 0.36], ["Si", 0.1667, 0.3333, 0.36], ["Si", 0.3333, 0.6667, 0.36], ["Si", 0.3333, 0.1667, 0.36], ["Si", 0.5, 0.5, 0.36], ["Si", 0.6667, 0.8333, 0.36], ["Si", 0.5, 1.0, 0.36], ["Si", 0.6667, 0.3333, 0.36], ["Si", 0.8333, 0.6667, 0.36], ["Si", 0.8333, 0.1667, 0.36], ["C", 0.1667, 0.6667, 0.3469], ["C", 0.3333, 0.0, 0.3469], ["C", 0.1667, 0.1667, 0.3469], ["C", 0.3333, 0.5, 0.3469], ["C", 0.5, 0.8333, 0.3469], ["C", 0.5, 0.3333, 0.3469], ["C", 0.6667, 0.6667, 0.3469], ["C", 0.8333, 0.0, 0.3469], ["C", 0.6667, 0.1667, 0.3469], ["C", 0.8333, 0.5, 0.3469], ["C", 0.0, 0.8333, 0.3469], ["C", 0.0, 0.3333, 0.3469], ["H", 0.1667, 0.6667, 0.3247], ["H", 0.3333, 0.0, 0.3247], ["H", 0.1667, 0.1667, 0.3247], ["H", 0.3333, 0.5, 0.3247], ["H", 0.5, 0.8333, 0.3247], ["H", 0.5, 0.3333, 0.3247], ["H", 0.6667, 0.6667, 0.3247], ["H", 0.8333, 0.0, 0.3247], ["H", 0.6667, 0.1667, 0.3247], ["H", 0.8333, 0.5, 0.3247], ["H", 0.0, 0.8333, 0.3247], ["H", 0.0, 0.3333, 0.3247], ["Si", 0.0044, 0.5024, 0.0001], ["Si", 0.1733, 0.8339, 0.0005], ["Si", 0.9988, 0.0043, 0.9992], ["Si", 0.1667, 0.3353, 0.999], ["Si", 0.3374, 0.6664, 0.0009], ["Si", 0.3314, 0.1659, 0.9965], ["Si", 0.5, 0.5008, 0.998], ["Si", 0.669, 0.8359, 0.0008], ["Si", 0.505, 0.0019, 0.9988], ["Si", 0.6645, 0.3323, 0.997], ["Si", 0.837, 0.6687, 0.0077], ["Si", 0.8372, 0.1724, 0.0], ["C", 0.1696, 0.6671, 0.0139], ["C", 0.3374, 0.0023, 0.012], ["C", 0.1674, 0.1673, 0.0124], ["C", 0.3372, 0.5007, 0.0132], ["C", 0.5031, 0.8351, 0.0133], ["C", 0.4999, 0.3345, 0.0111], ["C", 0.6681, 0.6678, 0.0125], ["C", 0.8327, 0.0021, 0.0135], ["C", 0.668, 0.1699, 0.0126], ["C", 0.8337, 0.4993, 0.0124], ["C", 0.0045, 0.8362, 0.013], ["C", 0.001, 0.3364, 0.0134], ["Si", 0.1676, 0.6665, 0.0525], ["Si", 0.3348, 0.0011, 0.0515], ["Si", 0.1673, 0.1673, 0.0514], ["Si", 0.3338, 0.4992, 0.052], ["Si", 0.5006, 0.8344, 0.0523], ["Si", 0.4988, 0.3326, 0.051], ["Si", 0.6657, 0.6665, 0.0529], ["Si", 0.8332, 0.0012, 0.0523], ["Si", 0.6662, 0.1671, 0.0517], ["Si", 0.833, 0.4984, 0.0527], ["Si", 0.0018, 0.8348, 0.0529], ["Si", 0.0005, 0.3337, 0.0522], ["C", 0.1667, 0.5, 0.0653], ["C", 0.3333, 0.8333, 0.0653], ["C", 0.1667, 1.0, 0.0653], ["C", 0.3333, 0.3333, 0.0653], ["C", 0.5, 0.6667, 0.0653], ["C", 0.5, 0.1667, 0.0653], ["C", 0.6667, 0.5, 0.0653], ["C", 0.8333, 0.8333, 0.0653], ["C", 0.6667, 1.0, 0.0653], ["C", 0.8333, 0.3333, 0.0653], ["C", 0.0, 0.6667, 0.0653], ["C", 0.0, 0.1667, 0.0653], ["Si", 0.1667, 0.5, 0.1046], ["Si", 0.3333, 0.8333, 0.1046], ["Si", 0.1667, 1.0, 0.1046], ["Si", 0.3333, 0.3333, 0.1046], ["Si", 0.5, 0.6667, 0.1046], ["Si", 0.5, 0.1667, 0.1046], ["Si", 0.6667, 0.5, 0.1046], ["Si", 0.8333, 0.8333, 0.1046], ["Si", 0.6667, 1.0, 0.1046], ["Si", 0.8333, 0.3333, 0.1046], ["Si", 0.0, 0.6667, 0.1046], ["Si", 0.0, 0.1667, 0.1046], ["C", 0.1667, 0.6667, 0.1177], ["C", 0.3333, 0.0, 0.1177], ["C", 0.1667, 0.1667, 0.1177], ["C", 0.3333, 0.5, 0.1177], ["C", 0.5, 0.8333, 0.1177], ["C", 0.5, 0.3333, 0.1177], ["C", 0.6667, 0.6667, 0.1177], ["C", 0.8333, 0.0, 0.1177], ["C", 0.6667, 0.1667, 0.1177], ["C", 0.8333, 0.5, 0.1177], ["C", 0.0, 0.8333, 0.1177], ["C", 0.0, 0.3333, 0.1177], ["Si", 0.1667, 0.6667, 0.1569], ["Si", 0.3333, 0.0, 0.1569], ["Si", 0.1667, 0.1667, 0.1569], ["Si", 0.3333, 0.5, 0.1569], ["Si", 0.5, 0.8333, 0.1569], ["Si", 0.5, 0.3333, 0.1569], ["Si", 0.6667, 0.6667, 0.1569], ["Si", 0.8333, 0.0, 0.1569], ["Si", 0.6667, 0.1667, 0.1569], ["Si", 0.8333, 0.5, 0.1569], ["Si", 0.0, 0.8333, 0.1569], ["Si", 0.0, 0.3333, 0.1569], ["C", 1.0, 0.5, 0.1699], ["C", 0.1667, 0.8333, 0.1699], ["C", 0.0, 0.0, 0.1699], ["C", 0.1667, 0.3333, 0.1699], ["C", 0.3333, 0.6667, 0.1699], ["C", 0.3333, 0.1667, 0.1699], ["C", 0.5, 0.5, 0.1699], ["C", 0.6667, 0.8333, 0.1699], ["C", 0.5, 1.0, 0.1699], ["C", 0.6667, 0.3333, 0.1699], ["C", 0.8333, 0.6667, 0.1699], ["C", 0.8333, 0.1667, 0.1699], ["Si", 1.0, 0.5, 0.2092], ["Si", 0.1667, 0.8333, 0.2092], ["Si", 0.0, 0.0, 0.2092], ["Si", 0.1667, 0.3333, 0.2092], ["Si", 0.3333, 0.6667, 0.2092], ["Si", 0.3333, 0.1667, 0.2092], ["Si", 0.5, 0.5, 0.2092], ["Si", 0.6667, 0.8333, 0.2092], ["Si", 0.5, 1.0, 0.2092], ["Si", 0.6667, 0.3333, 0.2092], ["Si", 0.8333, 0.6667, 0.2092], ["Si", 0.8333, 0.1667, 0.2092], ["C", 0.1667, 0.6667, 0.2223], ["C", 0.3333, 0.0, 0.2223], ["C", 0.1667, 0.1667, 0.2223], ["C", 0.3333, 0.5, 0.2223], ["C", 0.5, 0.8333, 0.2223], ["C", 0.5, 0.3333, 0.2223], ["C", 0.6667, 0.6667, 0.2223], ["C", 0.8333, 0.0, 0.2223], ["C", 0.6667, 0.1667, 0.2223], ["C", 0.8333, 0.5, 0.2223], ["C", 0.0, 0.8333, 0.2223], ["C", 0.0, 0.3333, 0.2223], ["H", 0.1667, 0.6667, 0.2445], ["H", 0.3333, 0.0, 0.2445], ["H", 0.1667, 0.1667, 0.2445], ["H", 0.3333, 0.5, 0.2445], ["H", 0.5, 0.8333, 0.2445], ["H", 0.5, 0.3333, 0.2445], ["H", 0.6667, 0.6667, 0.2445], ["H", 0.8333, 0.0, 0.2445], ["H", 0.6667, 0.1667, 0.2445], ["H", 0.8333, 0.5, 0.2445], ["H", 0.0, 0.8333, 0.2445], ["H", 0.0, 0.3333, 0.2445], ["O", 0.4332, 0.9407, 0.8897], ["Ga", 0.5484, 0.8614, 0.895], ["O", 0.8237, 0.1659, 0.6029], ["O", 0.6201, 0.2701, 0.8194], ["Ga", 0.0487, 0.9704, 0.708], ["O", 0.8539, 0.1054, 0.8113], ["O", 0.331, 0.1603, 0.9632], ["O", 0.5947, 0.2886, 0.6956], ["O", 0.834, 0.5844, 0.6534], ["O", 0.3813, 0.1888, 0.866], ["O", 0.763, 0.7785, 0.815], ["Ga", 0.2835, 0.8716, 0.6904], ["O", 0.4234, 0.9697, 0.7172], ["O", 0.2974, 0.6965, 0.8568], ["Ga", 0.7082, 0.3468, 0.7827], ["Ga", 0.4597, 0.706, 0.8379], ["O", 0.8335, 0.6741, 0.602], ["O", 0.1603, 0.7941, 0.7688], ["O", 0.4912, 0.491, 0.6026], ["Ba", 0.3553, 0.2915, 0.706], ["O", 0.1758, 0.3416, 0.604], ["O", 0.0299, 0.9683, 0.7892], ["O", 0.9432, 0.0516, 0.6931], ["Ba", 0.0437, 0.8861, 0.9304], ["O", 0.7357, 0.1034, 0.7059], ["O", 0.3286, 0.1734, 0.6045], ["Ba", 0.0431, 0.8697, 0.6394], ["Ba", 0.8359, 0.4948, 0.9254], ["Ga", 0.1849, 0.6656, 0.9515], ["O", 0.162, 0.3455, 0.9665], ["Ga", 0.7336, 0.9383, 0.6896], ["O", 0.1706, 0.4188, 0.8915], ["Ba", 0.6575, 0.6875, 0.7476], ["Ga", 0.5893, 0.1492, 0.7181], ["O", 0.3471, 0.3929, 0.6558], ["Ba", 0.4962, 0.1506, 0.9232], ["O", 0.1755, 0.8229, 0.9667], ["O", 0.1331, 0.8749, 0.8674], ["Ga", 0.9305, 0.2318, 0.6915], ["Ga", 0.1067, 0.13, 0.8109], ["O", 0.3393, 0.6696, 0.9672], ["Ga", 0.422, 0.1743, 0.8296], ["O", 0.6723, 0.3393, 0.9637], ["Ga", 0.5933, 0.6762, 0.9391], ["Ga", 0.716, 0.9148, 0.802], ["O", 0.3626, 0.8862, 0.6548], ["Ga", 0.6559, 0.5792, 0.8166], ["O", 0.5037, 0.0048, 0.602], ["O", 0.1596, 0.6792, 0.6962], ["O", 0.6956, 0.9219, 0.7641], ["Ba", 0.9352, 0.1407, 0.7542], ["O", 0.336, 0.6806, 0.6041], ["O", 0.9789, 0.0062, 0.6039], ["O", 0.7585, 0.5542, 0.8452], ["Ga", 0.1847, 0.0759, 0.8706], ["Ba", 0.2922, 0.3404, 0.9281], ["Ba", 0.4445, 0.9585, 0.7754], ["O", 0.3739, 0.4861, 0.7594], ["O", 0.1258, 0.3146, 0.7998], ["Ba", 0.6321, 0.1689, 0.6465], ["O", 0.5239, 0.001, 0.9647], ["O", 0.8372, 0.1706, 0.9662], ["O", 0.6406, 0.7508, 0.697], ["Ga", 0.9451, 0.3058, 0.8102], ["O", 0.5185, 0.8324, 0.8096], ["O", 0.9048, 0.3301, 0.6641], ["Ba", 0.1591, 0.5047, 0.6471], ["O", 0.162, 0.0848, 0.7375], ["Ga", 0.3499, 0.8496, 0.6185], ["O", 0.9439, 0.8091, 0.7301], ["Ba", 0.8741, 0.5236, 0.7001], ["O", 0.7073, 0.0003, 0.9137], ["O", 0.0601, 0.3509, 0.7164], ["O", 0.8983, 0.3819, 0.7798], ["Ga", 0.0904, 0.911, 0.7583], ["Ba", 0.6092, 0.6514, 0.6452], ["Ga", 0.6947, 0.0089, 0.9509], ["O", 0.3438, 0.9747, 0.8257], ["O", 0.3179, 0.2304, 0.8054], ["Ba", 0.9366, 0.2129, 0.8809], ["O", 0.055, 0.0843, 0.8465], ["Ba", 0.8338, 0.8096, 0.8697], ["O", 0.1836, 0.8376, 0.6024], ["Ga", 0.3318, 0.3335, 0.6203], ["O", 0.4609, 0.5393, 0.8218], ["O", 0.452, 0.6836, 0.9141], ["Ga", 0.2542, 0.608, 0.8935], ["Ga", 0.3108, 0.8865, 0.8604], ["O", 0.6641, 0.8319, 0.9659], ["O", 0.6684, 0.8331, 0.6018], ["O", 0.0098, 0.5201, 0.9664], ["Ga", 0.7489, 0.3755, 0.8508], ["O", 0.185, 0.9789, 0.684], ["O", 0.1116, 0.1011, 0.9024], ["Ga", 0.8349, 0.5176, 0.619], ["O", 0.6803, 0.3511, 0.6039], ["O", 0.7343, 0.9672, 0.6518], ["Ba", 0.0302, 0.7265, 0.8162], ["O", 0.6027, 0.8043, 0.8636], ["Ga", 0.8116, 0.0034, 0.6175], ["Ba", 0.1898, 0.5768, 0.7439], ["O", 0.5132, 0.5219, 0.964], ["O", 0.6961, 0.5131, 0.7839], ["O", 0.1507, 0.6689, 0.9147], ["O", 0.9288, 0.3994, 0.8399], ["O", 0.7447, 0.6873, 0.9199], ["O", 0.7279, 0.3144, 0.8862], ["Ga", 0.335, 0.4093, 0.7937], ["O", 0.6118, 0.2162, 0.7548], ["O", 0.9932, 0.5118, 0.6041], ["O", 0.9795, 0.9879, 0.9667]]}, "structure_after_r2scan": {"lattice_angstrom": [[9.228, 5.328, 0.0], [-9.228, 5.328, 0.0], [0.0, 0.0, 48.146]], "sites_fractional": [["Si", 0.9993, 0.502, 0.5696], ["Si", 0.1683, 0.8335, 0.5686], ["Si", 0.9969, 0.0025, 0.5693], ["Si", 0.1657, 0.3338, 0.5698], ["Si", 0.3331, 0.6666, 0.5694], ["Si", 0.3315, 0.1651, 0.57], ["Si", 0.4977, 0.4978, 0.5687], ["Si", 0.6633, 0.8309, 0.568], ["Si", 0.5017, 0.0021, 0.5682], ["Si", 0.6662, 0.3354, 0.5695], ["Si", 0.8317, 0.6692, 0.5683], ["Si", 0.8309, 0.1683, 0.5691], ["C", 0.1662, 0.6661, 0.5562], ["C", 0.3334, 0.001, 0.5561], ["C", 0.1654, 0.1669, 0.5566], ["C", 0.332, 0.5004, 0.5563], ["C", 0.4983, 0.8331, 0.5557], ["C", 0.4985, 0.3315, 0.5563], ["C", 0.6641, 0.6651, 0.5557], ["C", 0.8309, 0.0008, 0.5558], ["C", 0.6664, 0.1695, 0.5561], ["C", 0.8329, 0.5017, 0.5561], ["C", 0.0009, 0.8362, 0.5568], ["C", 0.9994, 0.3347, 0.557], ["Si", 0.1666, 0.6662, 0.517], ["Si", 0.3333, 0.0005, 0.5169], ["Si", 0.1664, 0.1666, 0.5172], ["Si", 0.3329, 0.5002, 0.5171], ["Si", 0.4994, 0.8329, 0.5167], ["Si", 0.4997, 0.3326, 0.5171], ["Si", 0.6659, 0.6659, 0.5167], ["Si", 0.833, 0.0003, 0.5168], ["Si", 0.6666, 0.1673, 0.5169], ["Si", 0.8331, 0.5, 0.517], ["Si", 0.0005, 0.8341, 0.5171], ["Si", 0.0001, 0.3336, 0.5173], ["C", 0.1667, 0.5, 0.5039], ["C", 0.3333, 0.8333, 0.5039], ["C", 0.1667, 1.0, 0.5039], ["C", 0.3333, 0.3333, 0.5039], ["C", 0.5, 0.6667, 0.5039], ["C", 0.5, 0.1667, 0.5039], ["C", 0.6667, 0.5, 0.5039], ["C", 0.8333, 0.8333, 0.5039], ["C", 0.6667, 1.0, 0.5039], ["C", 0.8333, 0.3333, 0.5039], ["C", 0.0, 0.6667, 0.5039], ["C", 0.0, 0.1667, 0.5039], ["Si", 0.1667, 0.5, 0.4646], ["Si", 0.3333, 0.8333, 0.4646], ["Si", 0.1667, 1.0, 0.4646], ["Si", 0.3333, 0.3333, 0.4646], ["Si", 0.5, 0.6667, 0.4646], ["Si", 0.5, 0.1667, 0.4646], ["Si", 0.6667, 0.5, 0.4646], ["Si", 0.8333, 0.8333, 0.4646], ["Si", 0.6667, 1.0, 0.4646], ["Si", 0.8333, 0.3333, 0.4646], ["Si", 0.0, 0.6667, 0.4646], ["Si", 0.0, 0.1667, 0.4646], ["C", 0.1667, 0.6667, 0.4515], ["C", 0.3333, 0.0, 0.4515], ["C", 0.1667, 0.1667, 0.4515], ["C", 0.3333, 0.5, 0.4515], ["C", 0.5, 0.8333, 0.4515], ["C", 0.5, 0.3333, 0.4515], ["C", 0.6667, 0.6667, 0.4515], ["C", 0.8333, 0.0, 0.4515], ["C", 0.6667, 0.1667, 0.4515], ["C", 0.8333, 0.5, 0.4515], ["C", 0.0, 0.8333, 0.4515], ["C", 0.0, 0.3333, 0.4515], ["Si", 0.1667, 0.6667, 0.4123], ["Si", 0.3333, 0.0, 0.4123], ["Si", 0.1667, 0.1667, 0.4123], ["Si", 0.3333, 0.5, 0.4123], ["Si", 0.5, 0.8333, 0.4123], ["Si", 0.5, 0.3333, 0.4123], ["Si", 0.6667, 0.6667, 0.4123], ["Si", 0.8333, 0.0, 0.4123], ["Si", 0.6667, 0.1667, 0.4123], ["Si", 0.8333, 0.5, 0.4123], ["Si", 0.0, 0.8333, 0.4123], ["Si", 0.0, 0.3333, 0.4123], ["C", 1.0, 0.5, 0.3993], ["C", 0.1667, 0.8333, 0.3993], ["C", 0.0, 0.0, 0.3993], ["C", 0.1667, 0.3333, 0.3993], ["C", 0.3333, 0.6667, 0.3993], ["C", 0.3333, 0.1667, 0.3993], ["C", 0.5, 0.5, 0.3993], ["C", 0.6667, 0.8333, 0.3993], ["C", 0.5, 1.0, 0.3993], ["C", 0.6667, 0.3333, 0.3993], ["C", 0.8333, 0.6667, 0.3993], ["C", 0.8333, 0.1667, 0.3993], ["Si", 1.0, 0.5, 0.36], ["Si", 0.1667, 0.8333, 0.36], ["Si", 0.0, 0.0, 0.36], ["Si", 0.1667, 0.3333, 0.36], ["Si", 0.3333, 0.6667, 0.36], ["Si", 0.3333, 0.1667, 0.36], ["Si", 0.5, 0.5, 0.36], ["Si", 0.6667, 0.8333, 0.36], ["Si", 0.5, 1.0, 0.36], ["Si", 0.6667, 0.3333, 0.36], ["Si", 0.8333, 0.6667, 0.36], ["Si", 0.8333, 0.1667, 0.36], ["C", 0.1667, 0.6667, 0.3469], ["C", 0.3333, 0.0, 0.3469], ["C", 0.1667, 0.1667, 0.3469], ["C", 0.3333, 0.5, 0.3469], ["C", 0.5, 0.8333, 0.3469], ["C", 0.5, 0.3333, 0.3469], ["C", 0.6667, 0.6667, 0.3469], ["C", 0.8333, 0.0, 0.3469], ["C", 0.6667, 0.1667, 0.3469], ["C", 0.8333, 0.5, 0.3469], ["C", 0.0, 0.8333, 0.3469], ["C", 0.0, 0.3333, 0.3469], ["H", 0.1667, 0.6667, 0.3247], ["H", 0.3333, 0.0, 0.3247], ["H", 0.1667, 0.1667, 0.3247], ["H", 0.3333, 0.5, 0.3247], ["H", 0.5, 0.8333, 0.3247], ["H", 0.5, 0.3333, 0.3247], ["H", 0.6667, 0.6667, 0.3247], ["H", 0.8333, 0.0, 0.3247], ["H", 0.6667, 0.1667, 0.3247], ["H", 0.8333, 0.5, 0.3247], ["H", 0.0, 0.8333, 0.3247], ["H", 0.0, 0.3333, 0.3247], ["Si", 0.0029, 0.5004, 0.0005], ["Si", 0.1733, 0.8319, 0.0003], ["Si", 0.9994, 0.0042, 0.9992], ["Si", 0.1658, 0.3346, 0.9992], ["Si", 0.3371, 0.6648, 0.0011], ["Si", 0.3312, 0.1635, 0.9974], ["Si", 0.4975, 0.4965, 0.9988], ["Si", 0.6679, 0.8321, 0.0013], ["Si", 0.5046, 0.9992, 0.9992], ["Si", 0.663, 0.3296, 0.9975], ["Si", 0.8357, 0.6663, 0.0075], ["Si", 0.8359, 0.1698, 0.9999], ["C", 0.1691, 0.6654, 0.0139], ["C", 0.3368, 0.9999, 0.0122], ["C", 0.1673, 0.1667, 0.0125], ["C", 0.3358, 0.499, 0.0134], ["C", 0.5025, 0.8327, 0.0135], ["C", 0.4989, 0.3317, 0.0116], ["C", 0.6667, 0.6645, 0.0128], ["C", 0.8323, 0.9999, 0.0133], ["C", 0.6675, 0.1677, 0.0127], ["C", 0.8323, 0.4972, 0.0125], ["C", 0.0038, 0.8347, 0.0124], ["C", 0.9995, 0.334, 0.0134], ["Si", 0.1676, 0.6662, 0.0525], ["Si", 0.3347, 0.0004, 0.0516], ["Si", 0.1671, 0.1672, 0.0514], ["Si", 0.3334, 0.4988, 0.0521], ["Si", 0.5005, 0.834, 0.0524], ["Si", 0.4987, 0.3321, 0.0512], ["Si", 0.6656, 0.666, 0.053], ["Si", 0.8331, 0.0009, 0.0522], ["Si", 0.6661, 0.1667, 0.0517], ["Si", 0.8327, 0.4983, 0.0527], ["Si", 0.0015, 0.8344, 0.0527], ["Si", 0.0, 0.3332, 0.0521], ["C", 0.1667, 0.5, 0.0653], ["C", 0.3333, 0.8333, 0.0653], ["C", 0.1667, 1.0, 0.0653], ["C", 0.3333, 0.3333, 0.0653], ["C", 0.5, 0.6667, 0.0653], ["C", 0.5, 0.1667, 0.0653], ["C", 0.6667, 0.5, 0.0653], ["C", 0.8333, 0.8333, 0.0653], ["C", 0.6667, 1.0, 0.0653], ["C", 0.8333, 0.3333, 0.0653], ["C", 0.0, 0.6667, 0.0653], ["C", 0.0, 0.1667, 0.0653], ["Si", 0.1667, 0.5, 0.1046], ["Si", 0.3333, 0.8333, 0.1046], ["Si", 0.1667, 1.0, 0.1046], ["Si", 0.3333, 0.3333, 0.1046], ["Si", 0.5, 0.6667, 0.1046], ["Si", 0.5, 0.1667, 0.1046], ["Si", 0.6667, 0.5, 0.1046], ["Si", 0.8333, 0.8333, 0.1046], ["Si", 0.6667, 1.0, 0.1046], ["Si", 0.8333, 0.3333, 0.1046], ["Si", 0.0, 0.6667, 0.1046], ["Si", 0.0, 0.1667, 0.1046], ["C", 0.1667, 0.6667, 0.1177], ["C", 0.3333, 0.0, 0.1177], ["C", 0.1667, 0.1667, 0.1177], ["C", 0.3333, 0.5, 0.1177], ["C", 0.5, 0.8333, 0.1177], ["C", 0.5, 0.3333, 0.1177], ["C", 0.6667, 0.6667, 0.1177], ["C", 0.8333, 0.0, 0.1177], ["C", 0.6667, 0.1667, 0.1177], ["C", 0.8333, 0.5, 0.1177], ["C", 0.0, 0.8333, 0.1177], ["C", 0.0, 0.3333, 0.1177], ["Si", 0.1667, 0.6667, 0.1569], ["Si", 0.3333, 0.0, 0.1569], ["Si", 0.1667, 0.1667, 0.1569], ["Si", 0.3333, 0.5, 0.1569], ["Si", 0.5, 0.8333, 0.1569], ["Si", 0.5, 0.3333, 0.1569], ["Si", 0.6667, 0.6667, 0.1569], ["Si", 0.8333, 0.0, 0.1569], ["Si", 0.6667, 0.1667, 0.1569], ["Si", 0.8333, 0.5, 0.1569], ["Si", 0.0, 0.8333, 0.1569], ["Si", 0.0, 0.3333, 0.1569], ["C", 1.0, 0.5, 0.1699], ["C", 0.1667, 0.8333, 0.1699], ["C", 0.0, 0.0, 0.1699], ["C", 0.1667, 0.3333, 0.1699], ["C", 0.3333, 0.6667, 0.1699], ["C", 0.3333, 0.1667, 0.1699], ["C", 0.5, 0.5, 0.1699], ["C", 0.6667, 0.8333, 0.1699], ["C", 0.5, 1.0, 0.1699], ["C", 0.6667, 0.3333, 0.1699], ["C", 0.8333, 0.6667, 0.1699], ["C", 0.8333, 0.1667, 0.1699], ["Si", 1.0, 0.5, 0.2092], ["Si", 0.1667, 0.8333, 0.2092], ["Si", 0.0, 0.0, 0.2092], ["Si", 0.1667, 0.3333, 0.2092], ["Si", 0.3333, 0.6667, 0.2092], ["Si", 0.3333, 0.1667, 0.2092], ["Si", 0.5, 0.5, 0.2092], ["Si", 0.6667, 0.8333, 0.2092], ["Si", 0.5, 1.0, 0.2092], ["Si", 0.6667, 0.3333, 0.2092], ["Si", 0.8333, 0.6667, 0.2092], ["Si", 0.8333, 0.1667, 0.2092], ["C", 0.1667, 0.6667, 0.2223], ["C", 0.3333, 0.0, 0.2223], ["C", 0.1667, 0.1667, 0.2223], ["C", 0.3333, 0.5, 0.2223], ["C", 0.5, 0.8333, 0.2223], ["C", 0.5, 0.3333, 0.2223], ["C", 0.6667, 0.6667, 0.2223], ["C", 0.8333, 0.0, 0.2223], ["C", 0.6667, 0.1667, 0.2223], ["C", 0.8333, 0.5, 0.2223], ["C", 0.0, 0.8333, 0.2223], ["C", 0.0, 0.3333, 0.2223], ["H", 0.1667, 0.6667, 0.2445], ["H", 0.3333, 0.0, 0.2445], ["H", 0.1667, 0.1667, 0.2445], ["H", 0.3333, 0.5, 0.2445], ["H", 0.5, 0.8333, 0.2445], ["H", 0.5, 0.3333, 0.2445], ["H", 0.6667, 0.6667, 0.2445], ["H", 0.8333, 0.0, 0.2445], ["H", 0.6667, 0.1667, 0.2445], ["H", 0.8333, 0.5, 0.2445], ["H", 0.0, 0.8333, 0.2445], ["H", 0.0, 0.3333, 0.2445], ["O", 0.425, 0.9242, 0.8907], ["Ga", 0.5411, 0.8461, 0.8957], ["O", 0.8221, 0.1606, 0.6032], ["O", 0.6083, 0.2441, 0.8207], ["Ga", 0.0471, 0.9521, 0.7085], ["O", 0.8438, 0.0799, 0.8112], ["O", 0.33, 0.155, 0.964], ["O", 0.5944, 0.2692, 0.6964], ["O", 0.8375, 0.5741, 0.6535], ["O", 0.3671, 0.1659, 0.8673], ["O", 0.7559, 0.753, 0.8159], ["Ga", 0.283, 0.8542, 0.6902], ["O", 0.4174, 0.9501, 0.718], ["O", 0.2905, 0.6753, 0.8578], ["Ga", 0.6974, 0.3226, 0.784], ["Ga", 0.4529, 0.6863, 0.839], ["O", 0.831, 0.6691, 0.6024], ["O", 0.1542, 0.7747, 0.77], ["O", 0.4881, 0.4857, 0.6026], ["Ba", 0.3543, 0.2666, 0.7042], ["O", 0.1743, 0.3362, 0.6039], ["O", 0.0223, 0.9478, 0.7892], ["O", 0.9443, 0.0386, 0.6946], ["Ba", 0.024, 0.8644, 0.9327], ["O", 0.7303, 0.0828, 0.7061], ["O", 0.3269, 0.1665, 0.6043], ["Ba", 0.0386, 0.8647, 0.6391], ["Ba", 0.8334, 0.4773, 0.9262], ["Ga", 0.1841, 0.6592, 0.9518], ["O", 0.16, 0.3475, 0.9666], ["Ga", 0.7347, 0.9222, 0.6898], ["O", 0.1647, 0.3975, 0.8918], ["Ba", 0.6486, 0.6618, 0.7477], ["Ga", 0.5852, 0.1276, 0.7188], ["O", 0.3437, 0.3777, 0.6558], ["Ba", 0.488, 0.136, 0.9248], ["O", 0.1776, 0.8198, 0.9664], ["O", 0.1215, 0.8501, 0.8685], ["Ga", 0.9253, 0.2148, 0.6924], ["Ga", 0.0963, 0.1063, 0.8118], ["O", 0.341, 0.669, 0.9673], ["Ga", 0.4108, 0.1503, 0.8313], ["O", 0.6682, 0.3338, 0.9641], ["Ga", 0.5842, 0.6631, 0.9404], ["Ga", 0.7085, 0.8882, 0.8024], ["O", 0.3665, 0.8746, 0.655], ["Ga", 0.6449, 0.5541, 0.8177], ["O", 0.5017, 0.9999, 0.6022], ["O", 0.1614, 0.662, 0.6962], ["O", 0.6911, 0.8962, 0.7644], ["Ba", 0.9276, 0.12, 0.7549], ["O", 0.3342, 0.6751, 0.604], ["O", 0.9801, 0.003, 0.6038], ["O", 0.749, 0.5292, 0.8459], ["Ga", 0.1708, 0.05, 0.8717], ["Ba", 0.279, 0.3161, 0.9295], ["Ba", 0.4371, 0.9389, 0.777], ["O", 0.3658, 0.4668, 0.7616], ["O", 0.116, 0.2912, 0.8014], ["Ba", 0.6351, 0.1606, 0.6459], ["O", 0.5239, 0.9954, 0.9651], ["O", 0.8343, 0.1659, 0.9659], ["O", 0.6424, 0.7345, 0.6968], ["Ga", 0.9343, 0.2804, 0.8115], ["O", 0.5097, 0.8039, 0.8093], ["O", 0.9064, 0.3129, 0.6644], ["Ba", 0.1564, 0.4929, 0.6458], ["O", 0.1612, 0.066, 0.7379], ["Ga", 0.3485, 0.8436, 0.6183], ["O", 0.9405, 0.7907, 0.7305], ["Ba", 0.877, 0.5061, 0.6999], ["O", 0.7012, 0.9826, 0.9143], ["O", 0.0362, 0.3354, 0.7192], ["O", 0.8873, 0.3596, 0.7819], ["Ga", 0.0866, 0.8924, 0.7587], ["Ba", 0.6112, 0.6439, 0.6442], ["Ga", 0.693, 0.0003, 0.9515], ["O", 0.3341, 0.9511, 0.8271], ["O", 0.3079, 0.2067, 0.8069], ["Ba", 0.9282, 0.1905, 0.8825], ["O", 0.0414, 0.0542, 0.847], ["Ba", 0.8206, 0.7829, 0.8716], ["O", 0.1825, 0.8338, 0.6028], ["Ga", 0.3298, 0.3258, 0.6197], ["O", 0.4513, 0.5156, 0.8239], ["O", 0.4458, 0.6661, 0.9141], ["Ga", 0.2493, 0.5866, 0.8947], ["Ga", 0.2995, 0.8622, 0.8619], ["O", 0.6633, 0.8241, 0.9662], ["O", 0.6672, 0.8299, 0.6019], ["O", 0.0073, 0.5187, 0.9667], ["Ga", 0.7386, 0.3505, 0.852], ["O", 0.1829, 0.9611, 0.6842], ["O", 0.0933, 0.0741, 0.9029], ["Ga", 0.8342, 0.512, 0.6185], ["O", 0.6782, 0.3458, 0.604], ["O", 0.7437, 0.9572, 0.6522], ["Ba", 0.017, 0.7135, 0.817], ["O", 0.5978, 0.793, 0.864], ["Ga", 0.8128, 0.9985, 0.6171], ["Ba", 0.1881, 0.5619, 0.7448], ["O", 0.5046, 0.5101, 0.9647], ["O", 0.6799, 0.4858, 0.7849], ["O", 0.1466, 0.6509, 0.915], ["O", 0.9166, 0.3699, 0.8417], ["O", 0.7357, 0.6702, 0.9215], ["O", 0.7164, 0.2917, 0.8875], ["Ga", 0.3256, 0.3863, 0.7955], ["O", 0.607, 0.1924, 0.7556], ["O", 0.9931, 0.5075, 0.604], ["O", 0.9849, 0.9947, 0.9664]]}, "definitions": "The barrier for holes is the channel's valence edge less the insulator's, and that for electrons is the insulator's conduction edge less the channel's. By our own rule, the glass's valence edge passes over one filled level for every 20 anions, which in oxides usually puts it 0.2 to 0.7 eV under the highest, and with nitrogen can put it further. Its conduction edge passes over up to as many empty levels that are spread over fewer than ten atoms.", "run_times": ["r²SCAN and HSE06 on the channel's crystal (8 atoms): 8 s on 16 vCPUs (Intel Xeon).", "melt, quench and vibrations of the glass with PET-MAD, 6 runs (108 atoms): 1,372 to 1,955 s each on 4 vCPUs (AMD EPYC).", "r²SCAN relaxation of the glass in the DFT code, 6 runs (108 atoms): 368 to 705 s each on 16 vCPUs (Intel Xeon).", "levels of the glass in the DFT code, once with HSE06 and twice with dielectric-dependent PBE0, 6 runs (108 atoms): 578 to 1,204 s each on 16 vCPUs (Intel Xeon).", "melt and quench of the insulator on the channel with PET-MAD, 10 runs (279 atoms): 1,288 to 1,830 s each on 16 vCPUs (AMD EPYC).", "r²SCAN relaxation of the stack in the DFT code, 10 runs (375 atoms): 251 to 563 s each on 16 vCPUs (Intel Xeon)."]}